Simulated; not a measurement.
{"formula": "ThSiO4", "space_group": "I4_1/amd", "property": "elastic stiffness", "method": {"name": "r²SCAN, from the stresses under strains of about 1% with the atoms relaxed, at 0 K", "program": "dft", "known_error": "In our tests of r²SCAN on semiconductors and insulators without moments, the bulk modulus was typically 6% from the measured one (167 crystals), and the shear modulus 4%, mostly too high (57)."}, "notes": ["The constants are the independent ones, in Voigt's notation, with x along a and y in the plane of a and b.", "The first three moduli are a polycrystal's, as Hill's means of Reuss's and Voigt's bounds, and they give the sound speeds and the Debye temperature. The hydrostatic bulk modulus is a single crystal's, in the limit of zero pressure. The minimum conductivity is Cahill's estimate of what vibrations alone would carry in the same solid fully disordered, at high temperature, and isn't the crystal's.", "An elastically stable crystal can still have unstable vibrations.", "The values leave out spin–orbit coupling.", "The remaining notes are on the crystal's structure and ground state.", "The gap in r²SCAN is typically 20 to 30% too narrow, by our tests."], "caution": "Some of these results are doubtful; see the notes after them.", "values": {"bulk_modulus_GPa": 177, "shear_modulus_GPa": 60.8, "young_modulus_GPa": 164, "poisson_ratio": 0.35, "elastically_stable": true, "elastic_constants_GPa": {"C11": 315, "C12": 48.6, "C13": 126, "C33": 402, "C44": 63.8, "C66": 15.4}, "density_g_per_cm3": 6.65, "hydrostatic_bulk_modulus_GPa": 173, "bulk_modulus_bounds_GPa": [173, 182], "shear_modulus_bounds_GPa": [44.2, 77.4], "universal_anisotropy_index": 3.8, "bulk_over_shear_modulus": 2.91, "young_moduli_along_x_y_z_GPa": [275, 275, 314], "linear_compressibilities_along_x_y_z_per_TPa": [2.41, 2.41, 0.97], "longitudinal_sound_speed_km_per_s": 6.23, "transverse_sound_speed_km_per_s": 3.02, "mean_sound_speed_km_per_s": 3.4, "debye_temperature_K": 425, "minimum_lattice_thermal_conductivity_W_per_m_K": 1.2}, "measured": ["Measured: density 6.7 g/cm³ (tetragonal, 298 K).", "Measured: density 6.668 g/cm³ (thorite (zircon type), 298 K, X-ray diffraction)."], "structure": {"origin_choice": 2, "cell": {"a": 7.151, "c": 6.328}, "sites": [["Th", "4a", 0, 0.75, 0.125], ["Si", "4b", 0, 0.25, 0.375], ["O", "16h", 0, 0.0738, 0.2098]], "relaxed_in": "r²SCAN", "starting_structure": "a measured one from the Crystallography Open Database"}, "ground_state": {"method": "r²SCAN", "program": "dft", "energy_above_hull_meV_per_atom": 0, "magnetic_order": "none"}, "notes_on_the_results": {"notes": ["The crystal is so anisotropic that its polycrystal's shear modulus, and what follows from that, is only a rough guide."]}, "run_times": {"this_property": ["r²SCAN relaxation in a fixed cell for the elastic constants, 3 runs (12 atoms, 5×5×5 k-mesh): from 8 s (3 steps) to 16 s (6 steps) on 4 vCPUs, summing to 35 s.", "r²SCAN relaxation in a fixed cell for the elastic constants (12 atoms, 5×5×5 k-mesh, 6 steps): 3 s on one H100 GPU.", "Together these used 2.3 vCPU-minutes and 3 s of an H100."]}}